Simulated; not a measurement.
{"formula": "BaNb2O3(AsO4)2", "space_group": "R-3m", "property": "dielectric response", "method": {"name": "r²SCAN perturbation theory, at 0 K", "program": "dft"}, "notes": ["The indices and the reflectance, at normal incidence, hold well below the gap and above the vibrations, and the polarisability is by Clausius and Mossotti's relation. A single permittivity is a mean over directions, and the single index and the reflectance follow from the mean electronic permittivity. The principal indices are listed lowest first, and the birefringence is their spread.", "Tensors have x along a and y in the plane of a and b, and a Born tensor is that of the atom at its site's listed position, with a row for each direction of the field. An element's sites are numbered in the structure's order.", "The listed frequencies are harmonic, at Γ and transverse, with each degenerate set given once, and a negative one is imaginary. Stability away from Γ wasn't calculated.", "The remaining notes are on the crystal's structure and ground state.", "The gap in r²SCAN is typically 20 to 30% too narrow, by our tests."], "caution": "Some of these results are doubtful; see the notes after them.", "structure": {"cell": {"a": 5.463, "c": 28.889}, "sites": [["Ba", "3a", 0, 0, 0], ["Nb", "6c", 0, 0, 0.1304], ["As", "6c", 0, 0, 0.3977], ["O", "6c", 0, 0, 0.3406], ["O", "9d", 0.5, 0, 0.5], ["O", "18h", 0.1652, 0.8348, 0.0844]], "relaxed_in": "r²SCAN", "starting_structure": "a calculated one, made by putting other elements into a structure from the Materials Project or the Crystallography Open Database and relaxing it with the learned potential PET-OMat"}, "values": {"static_permittivity": null, "electronic_permittivity": 3.93, "ionic_permittivity": null, "refractive_index": 1.98, "principal_refractive_indices": [1.898, 2.022, 2.022], "birefringence": 0.124, "reflectance_below_the_gap": 0.108, "electronic_polarisability_Å3_per_formula_unit": 29.3, "static_permittivity_tensor": null, "electronic_permittivity_tensor": [[4.09, 0, 0], [0, 4.09, 0], [0, 0, 3.6]], "born_charges_e": [{"site": "Ba", "mean": 2.81, "tensor": [[2.49, 0, 0], [0, 2.49, 0], [0, 0, 3.45]]}, {"site": "Nb", "mean": 8.24, "tensor": [[8.98, 0, 0], [0, 8.98, 0], [0, 0, 6.78]]}, {"site": "As", "mean": 4.29, "tensor": [[4.49, 0, 0], [0, 4.49, 0], [0, 0, 3.9]]}, {"site": "O1", "mean": -1.69, "tensor": [[-1.49, 0, 0], [0, -1.49, 0], [0, 0, -2.09]]}, {"site": "O2", "mean": -3.26, "tensor": [[-1.14, 0, 0], [0, -6.42, 3.46], [0, 1.92, -2.22]]}, {"site": "O3", "mean": -2.45, "tensor": [[-3.2, 1.17, 1.29], [1.17, -1.84, -0.75], [0.99, -0.57, -2.33]]}], "infrared_active_frequencies_cm-1": [-64, 63, 119, 123, 167, 252, 253, 318, 364, 392, 409, 535, 767, 845, 910, 1034], "permittivity_that_each_adds": null, "other_optical_frequencies_cm-1": [-79, 97, 119, 151, 167, 189, 320, 325, 355, 407, 448, 771, 899, 973], "highest_polar_longitudinal_frequency_cm-1": 1044}, "ground_state": {"method": "r²SCAN", "program": "dft", "energy_above_hull_meV_per_atom": 9, "magnetic_order": "none"}, "notes_on_the_results": {"notes": ["The static permittivity is too unsure to count as a result. A vibration at Γ is imaginary, at 79i cm⁻¹, so in r²SCAN the crystal would distort, unless zero-point motion or heat holds it. The ions' response holds only at a minimum. Moving the atoms along the vibration at 79i cm⁻¹ would lower the space group to R32. From the electrons and the real vibrations alone, the static permittivity would be 68.4 in the plane of a and b and 14.3 along c, with a mean of 50.4. That leaves out a polar vibration that came out imaginary or at zero, so a real crystal's value may be far higher for a field along that vibration's dipole.", "The lowest optical vibration's kinetic energy is 100% O, and the highest one's 96% O.", "By site, the lowest vibration's kinetic energy is 51% O3 and 49% O2.", "The structure's symmetry forbids piezoelectricity."], "on_the_method": {"known_error": "In our tests against measurements, in r²SCAN, electronic permittivities under 5, in transition metals' compounds, were typically 10% off (4 crystals)."}}, "run_times": {"this_property": ["r²SCAN DFPT Γ-point phonons, permittivity and Born charges with their ground state (16 atoms, 64 k-points, further k-points of its own for the field's response): 71 s on 16 vCPUs (Intel Xeon)."]}}